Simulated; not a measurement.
{"material": "amorphous Si₇₃Al₂₇ oxynitride with 62% N", "nominal_atomic_percent": {"Al": 11.14, "N": 36.42, "O": 22.32, "Si": 30.12}, "how_its_cells_were_made": "The learned potential PET-MAD-S 1.6 cooled 6 melts of about 103 atoms (starting temperature 3800 to 4200 K) at 84 to 93 K/ps, with its pressure corrected to DFT's, to 45% of their starting temperature, and then to 300 K in a few ps. VASP, in r²SCAN+rVV10 without spin, then relaxed each glass's atoms and volume at 0 K. Springs kept the hot anions from pairing. So fast a quench leaves more disorder than a real glass has, and the composition may really crystallise or unmix.", "cell": "Number 5 of 6. One cell's values scatter about the glass's.", "atoms_in_the_cell": {"Al": 11, "N": 37, "O": 23, "Si": 31}, "structure": {"method": "A learned potential's quench, last relaxed in r²SCAN+rVV10 by our DFT code.", "cubic_cell_side_angstrom": 10.476, "positions_angstrom": {"Al": [[10.05, 3.14, 7.88], [4.4, 4.91, 6.96], [0.1, 1.59, 2.9], [4.36, 1.27, 1.25], [7.58, 7.66, 0.42], [4.82, 8.59, 0.74], [2.18, 7.69, 9.38], [7.51, 8.66, 3.39], [1.18, 6.53, 1.83], [6.28, 1.69, 3.57], [8.58, 3.41, 4.95]], "N": [[5.04, 5.5, 2.9], [0.73, 0.61, 7.28], [4.37, 1.44, 4.01], [7.31, 1.55, 5.25], [8.16, 7.19, 7.47], [7.3, 0.52, 0.08], [3.7, 10.07, 1.16], [6.31, 7.93, 1.76], [2.52, 5.04, 1.25], [6.91, 3.47, 9.79], [7.63, 0.02, 3.07], [10.26, 5.65, 2.66], [9.15, 3.85, 0.59], [8.79, 9.83, 8.45], [9.91, 1.89, 9.24], [6.34, 7.65, 4.35], [2.33, 5.84, 9.06], [10.19, 0.31, 4.46], [2.08, 8.65, 7.78], [5.3, 9.91, 5.63], [4.48, 3.47, 8.08], [7.89, 9.68, 5.86], [0.72, 2.98, 1.53], [1.32, 8.18, 4.97], [9.68, 0.97, 1.4], [2.52, 6.71, 3.1], [8.93, 4.57, 8.18], [8.9, 5.28, 5.33], [3.41, 9.3, 3.68], [6.56, 8.45, 9.49], [9.41, 2.99, 3.41], [4.87, 1.77, 10.08], [9.21, 7.99, 3.85], [0.94, 9.12, 2.32], [8.88, 8.88, 0.97], [0.42, 6.35, 7.14], [3.63, 7.45, 0.07]], "O": [[7.69, 5.95, 2.94], [6.44, 0.4, 7.92], [3.9, 7.47, 5.42], [4.72, 4.87, 10.45], [2.47, 2.79, 9.9], [5.84, 5.65, 8.26], [5.43, 4.86, 5.61], [2.72, 0.13, 5.84], [5.62, 7.82, 7.14], [6.51, 3.43, 3.8], [3.49, 3.95, 3.85], [0.81, 7.53, 0.29], [1.91, 0.94, 2.91], [1.63, 2.31, 4.83], [9.76, 2.48, 6.17], [3.22, 0.81, 8.28], [1.17, 3.72, 7.67], [0.57, 9.93, 9.92], [6.01, 1.9, 1.78], [2.83, 5.36, 6.49], [3.29, 2.58, 1.9], [7.81, 6.09, 10.17], [10.15, 8.76, 6.53]], "Si": [[0.15, 8.93, 3.96], [9.93, 2.31, 0.38], [8.32, 0.0, 1.39], [2.28, 10.32, 7.39], [2.82, 7.83, 4.29], [6.62, 0.28, 6.3], [9.88, 4.07, 2.17], [0.51, 1.4, 5.74], [2.53, 9.92, 2.37], [5.37, 8.16, 5.59], [6.61, 7.18, 8.23], [5.26, 4.35, 4.14], [6.43, 2.03, 0.12], [1.67, 5.23, 7.61], [0.09, 8.99, 0.75], [3.37, 5.35, 2.76], [8.69, 8.78, 7.08], [2.22, 3.36, 0.9], [10.21, 0.31, 8.72], [3.73, 2.2, 8.95], [5.53, 4.23, 9.19], [8.42, 0.32, 4.65], [1.0, 7.87, 6.64], [3.4, 5.81, 10.34], [9.08, 6.23, 3.84], [9.19, 5.83, 6.99], [3.96, 10.46, 4.8], [7.23, 10.04, 9.12], [6.22, 6.69, 2.96], [8.28, 4.57, 9.79], [2.9, 2.24, 3.66]]}}, "density": {"method": "The volume that VASP's r²SCAN+rVV10 gave after the learned potential's quench.", "known_error": "It was 4% from the measured density (root mean square) in 45 oxide glasses and dense films.", "g_per_cm3": 2.97}, "thermal_conductivity": {"method": "Calculated by the harmonic theory of Allen and Feldman, in r²SCAN+rVV10 without spin, by our plane-wave PAW DFT code. That relaxed the cell's atoms again at its volume, to 0.003 eV/Å, and found its force constants by perturbation theory, at 500 eV and Γ. They were interpolated to 4×4×4 wavevectors, with the long-ranged forces of the Born charges. A mode's diffusivity sums its couplings to the others by the heat flux, and we gave that sum's delta function a Gaussian's standard deviation of 1.7 meV, which is four spacings of the lower half of the modes. The modes have Bose–Einstein statistics, and the structure is frozen at every temperature. Anharmonicity, the long free paths of sound waves, any electrons' heat and a film's interfaces are left out.", "known_error": "It usually reads low, and it failed its check on films. For about 55 bulk oxide glasses at room temperature, it gave a median 0.8 of the measured value, and 0.65 to 1.1 for eight in ten. About a quarter of those were measured as diffusivities, which we multiplied by our own heat capacities. For 19 oxide and nitride films the median was 0.8 too, but that range was 0.5 to 1.6, and it predicted the changes between one laboratory's films no better than assuming none. In–Zn and In–Ga–Zn oxides read 0.45 to 0.75, and no oxide of Hf or Zr could be checked. Other temperatures are nearly unchecked, and the cold values can be much lower still, as Si₃N₄'s was at 100 K.", "cautions": ["Some of these results are doubtful; see the notes after them."], "at_300_k_w_per_m_k": 1.34, "along_x_y_and_z_at_300_k_w_per_m_k": [1.24, 1.39, 1.38], "by_temperature_w_per_m_k": {"100 K": 0.498, "150 K": 0.804, "200 K": 1.04, "250 K": 1.21, "300 K": 1.34, "400 K": 1.51, "500 K": 1.61, "600 K": 1.68}, "notes_on_the_results": {"cautions": ["In this cell, halving or doubling the Gaussian changes the value at 100 K by 11%."]}}, "dielectric_response": {"method": "Perturbation theory in r²SCAN+rVV10 by our DFT code, on a shifted 2×2×2 mesh, with the ions' part from the harmonic modes at Γ. One soft mode can dominate that part in a cell.", "known_error": "These weren't themselves checked against measurements. In 356 oxide cells both constants were a median 2% above those of a method in VASP, whose static constant erred by about 25% against measured oxides. That one was 1.6 to 1.8 times too high for five of nine films with much La or Zr, and only 0.4 to 0.6 of the four highest measured constants, those of Nb₂O₅, SrTa₂O₆, LaLuO₃ and a bismuth borate.", "electronic_dielectric_constant": 3.5, "static_dielectric_constant": 8.68, "mean_born_charges_e": {"Al": 2.8, "N": -2.34, "O": -1.99, "Si": 3.27}}, "run_times": ["r²SCAN+rVV10 relaxation, perturbation theory with a field and Allen–Feldman sums in our DFT code (102 atoms): 448 s on 16 vCPUs (AMD EPYC)."]}